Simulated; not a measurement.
{"formula": "Mg3MnAu4", "space_group": "P4/mmm", "property": "plasma frequency and Fermi velocity", "method": {"name": "r²SCAN", "program": "The DFT code and BoltzTraP2 26.3.1", "known_error": "In our tests on 28 metals, its plasma frequencies missed the measured ones by 13% in the median and were mostly too high, most of all in the magnets Fe and FeSn, at 1.7 and 2.6 times the measured."}, "notes": ["BoltzTraP2 interpolated the bands from 360 irreducible k-points. The sums over the Fermi surface are at 300 K, without spin–orbit coupling. The plasma frequency is Drude's, unscreened. All electrons are taken to have one mean free path λ, which isn't calculated. Correlations that make electrons heavier are left out.", "These are the figures of the magnetic order that is given, and can change much with that order.", "The remaining notes are on the crystal's structure and ground state.", "r²SCAN can give a metal moments that are too large, or that the real one lacks, and can choose the wrong order."], "caution": "The crystal's structure or ground state is in some doubt; see the notes after the results.", "structure": {"cell": {"a": 3.266, "c": 12.941}, "sites": [["Mg", "1a", 0, 0, 0], ["Mg", "2g", 0, 0, 0.2533], ["Mn", "1b", 0, 0, 0.5], ["Au", "2h", 0.5, 0.5, 0.1262], ["Au", "2h", 0.5, 0.5, 0.3801]], "relaxed_in": "r²SCAN", "starting_structure": "a calculated one from the Alexandria database"}, "values": {"plasma_frequency_eV": 7.46, "rms_fermi_velocity_1e5_m_per_s": 11.0, "resistivity_times_mean_free_path_1e-16_ohm_m2": 10.4, "lowest_plasma_frequency_eV": 7.29, "highest_plasma_frequency_eV": 7.55, "resistivity_times_mean_free_path_along_best_axis_1e-16_ohm_m2": 9.96, "resistivity_times_mean_free_path_along_worst_axis_1e-16_ohm_m2": 11.3, "spin_polarisation_of_current_percent": 13}, "ground_state": {"method": "r²SCAN", "program": "dft", "energy_above_hull_meV_per_atom": 11, "magnetic_order": "ferromagnetic", "kind_of_order_is_decided_in_this_method": false}, "notes_on_the_results": {"notes": ["The plasma frequency is 7.55 eV in the ab plane and 7.29 along c, with a root mean square of 7.46.", "The resistivity times λ is 9.96 × 10⁻¹⁶ Ω m² in the ab plane and 11.3 along c, with a harmonic mean of 10.4.", "The mean plasma frequency is 5.62 eV for the majority spin and 4.91 eV for the minority spin, which add in squares. In these sums the two spins have 0.13 and 0.17 states per eV and atom, with root-mean-square velocities of 12.5 and 9.69 × 10⁵ m/s. With one relaxation time, the current's spin polarisation is 13%, in favour of the majority spin.", "The remaining notes are on the crystal's structure and ground state.", "The magnetic order is undecided, since the lowest states are too close to rank with confidence."]}, "run_times": {"this_property": ["r²SCAN single point with band energies, 5 runs (8 atoms, 676 k-points, spin-polarised): from 13 s (bands at 70 k-points) to 20 s (bands at 320 k-points) on 16 vCPUs (AMD EPYC), summing to 86 s.", "BoltzTraP2, band interpolation and Boltzmann transport, 3 runs (8 atoms, 12 bands): from 36 s (360 irreducible k-points) to 41 s (70 irreducible k-points) on 4 vCPUs (AMD EPYC), summing to 1.9 min.", "Together these used 31 vCPU-minutes."]}}